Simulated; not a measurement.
{"formula": "LiNbO3", "space_group": "R-3", "property": "quasiparticle band gap", "method": {"name": "G₀W₀ from r²SCAN, without phonons or spin–orbit coupling, but for the values that name the coupling", "program": "dft", "known_error": "In our tests on 47 oxides of early transition metals, G₀W₀ from r²SCAN was nearly always too wide: by 0.3 eV on average against ten band gaps, and by 1.2 against 37 edges of absorption. With Ti, V or Cr that is probably partly because our basis is incomplete."}, "notes": ["For the gap with spin–orbit coupling, each band edge is moved as the coupling moves it in r²SCAN.", "Excitons absorb light below this gap: by some tens of meV in a covalent semiconductor, by up to several tenths of an eV in an oxide, and by 1 to 4 eV where molecular ions or separate groups, such as NO₂⁻ or VO₄³⁻, hold them.", "The DFT code gives the quasiparticle levels, and our own scripts extrapolate them in plane waves and k-points and interpolate them onto a denser mesh of k-points.", "Coordinates of k are in the reciprocal axes of the conventional cell.", "The remaining notes are on the crystal's structure and ground state.", "A real form can lie above another if it is made at high pressure or temperature. DFT can also misrank two forms, as r²SCAN puts rutile above anatase, and hcp Co above bcc."], "values": {"band_gap_eV": 6.03, "gap_type": "direct, or nearly so", "valence_top_at": "near k = (0.5, −0.47, 0.37)", "conduction_bottom_at": "near k = (0.5, −0.47, 0.37)", "least_direct_gap_eV": 6.03, "numerical_error_eV": 0.06, "quasiparticle_weight_at_valence_top": 0.76, "quasiparticle_weight_at_conduction_bottom": 0.79, "gap_between_the_same_states_in_r²SCAN_eV": 4.43, "gap_between_the_same_states_with_bare_exchange_eV": 14.9, "band_gap_with_spin_orbit_eV": 6.03, "least_direct_gap_with_spin_orbit_eV": 6.03}, "measured": ["Measured on LiNbO3 (R3c): band gap 4.19 eV (ultraviolet reflectivity).", "Measured on LiNbO3 (R3c): band gap 3.9 eV.", "Measured on LiNbO3 (R3c): optical gap 3.72 eV (single crystal, undoped).", "Measured on LiNbO3 (R3c): smallest direct gap 4.12 eV (optical absorption).", "Measured on LiNbO3 (R3c): smallest direct gap 3.8 eV (single crystal, optical absorption)."], "structure": {"cell": {"a": 5.209, "c": 14.218}, "sites": [["Li", "6c", 0, 0, 0.1432], ["Nb", "6c", 0, 0, 0.3562], ["O", "18f", 0.0289, 0.3173, 0.2556]], "relaxed_in": "r²SCAN", "starting_structure": "a measured one from the Crystallography Open Database"}, "ground_state": {"method": "r²SCAN", "program": "dft", "energy_above_hull_meV_per_atom": 31, "band_gap_eV": 4.42, "magnetic_order": "none"}, "notes_on_the_results": {"notes": ["Other k-points, in another valley or along a flat band, lie so near an edge in energy that whether the gap is direct is too close to tell. Taken at face value, the conduction band is 0.01 eV higher at the zone-boundary point k = (0, 0.5, 1) than at a point near k = (0.5, −0.47, 0.37).", "On 64 k-points, with the screening and the empty bands cut off at 100 eV, G₀W₀'s gap is an unconverged 5.87 eV. Extrapolating the mesh, from 27 and 64 points, changes that by −0.01 eV. Extrapolating the basis, by runs with harder PAW files and cutoffs of up to 400 eV on a coarser mesh, and by a remainder that is fitted to higher cutoffs in small cells, changes it by +0.17 eV. An edge lies between the mesh's points, where the correction is interpolated. The numerical error is about ±0.06 eV, mostly from the basis.", "Spin–orbit coupling changes r²SCAN's gap by under 0.02 eV.", "The remaining notes are on the crystal's structure and ground state.", "The crystal lies 31 meV per atom above another structure of this formula, a measured one (COD 2101175) in space group R3c."]}, "run_times": {"this_property": ["G₀W₀@r²SCAN quasiparticle energies with their ground state, 5 runs (10 atoms): from 8 s (4 k-points, 287 bands, 100 eV screening cutoff) to 22 s (4 k-points, 1,094 bands, 260 eV screening cutoff) on 4 vCPUs, summing to 78 s.", "G₀W₀@r²SCAN quasiparticle energies with their ground state (10 atoms, 4 k-points, 2,057 bands, 400 eV screening cutoff): 18 s on 16 vCPUs (AMD EPYC).", "r²SCAN single point with band energies, 2 runs (10 atoms, 98 k-points): 6 s (bands at 13 k-points) and 6 s (bands at 5 k-points) on 4 vCPUs (AMD EPYC).", "r²SCAN+SOC single point with band energies (10 atoms, 98 k-points, with a search for the band edges over many further k-points): 9 s on 16 vCPUs (AMD EPYC).", "Together these used 13 vCPU-minutes."]}}